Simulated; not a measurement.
{"material": "amorphous SiO₂/largely crystalline HfO₂ with an oxide layer of 50% Dy and 50% Ti", "family": "dipole layers between amorphous silica and largely crystalline hafnia", "design": {"dopant": "Dy", "codopant": "Ti", "share": 50}, "added_cations_1e14_per_cm2": {"Dy": 3.63, "Ti": 3.63}, "method": "Learned potentials made this structure. NEP89 quenched the two films, and PET-MAD relaxed them, and then, with every mass set to 25 u, melted the middle of the stack at 5000 K, held it at 3200 K for 4.5 ps, cooled it to 1400 K in 9 ps and then to 100 K, and relaxed it. r²SCAN in our DFT code at 500 eV (PAW, Γ point, dipole correction) then relaxed it for up to 12 steps, towards 0.12 eV/Å. Atoms tagged 0 stayed where the potentials put them, and those tagged 2 moved as one body. The undoped stacks' and crystalline oxides' values were calculated beforehand in our DFT code, with the same PAW files. A threshold shift is the vacuum step of a blank, which is the same stack with a layer of HfO₂, less this stack's. The learned potential is poor for open 4f shells, so it melted Y in place of Dy, and only the DFT relaxation tells the two apart. There Dy is trivalent, with its 4f electrons held in the core, so their levels are left out of the gap.", "check_against_measurements": "This method missed its check: for six elements, differences between mean shifts were 0.32 V off, where 0.25 was allowed and predicting no change gives 0.44. That supports a large change's direction, and not its size. The other quantities are unchecked. Measured with Dy alone, in other stacks: about −0.25 V from a 1 nm cap, of which an unknown share reached the interface (Van Elshocht et al., Journal of Vacuum Science and Technology B 27, 209, 2009). Measured with Ti alone, in other stacks: about +0.25 V for 1 nm of its oxide (Maeng et al., Applied Physics Letters 96, 082905, 2010).", "limits": "There is no silicon channel, gate metal or fixed charge, and the layer was put at the interface by hand. The potentials have no explicit long-range electrostatics. PET-MAD's energies favour large dipoles more than r²SCAN's do, so it probably exaggerates differences between layers. The slab's free faces can set its gap. The melt's height is fixed by an assumed volume for each oxide, which the added thickness mostly repeats.", "note": "This is one small glass. Its step scatters from glass to glass by 0.6 to 1.2 V, depending on the layer, so only the mean of many is a prediction. A state's shares are as our DFT code divides it among the atoms, and another division would give other shares.", "caution": "Some of these results are doubtful; see the notes after them.", "zero_of_the_shifts": "The blank only adds HfO₂ to HfO₂, which should shift nothing, yet its vacuum step lies 0.26 ± 0.05 V from that of the stack with no layer, for an unknown cause. So the zero of these shifts is unsure by about that much, and those from the blank were mostly more negative than the measured ones. This layer's mean shift is negative from the blank and positive from the stack with no layer, so the calculation doesn't show which way it moves a threshold.", "threshold_shift_of_all_cells_V": {"mean": -0.219, "standard_error": 0.068, "cells": 127, "mean_from_the_stack_with_no_layer": 0.053}, "r2SCAN": {"vacuum_step_hafnia_less_silica_eV": -0.396, "slab_gap_eV": 3.467, "highest_filled_state_shares": {"O": 0.93, "Si": 0.01, "Hf": 0.02, "Dy": 0.0, "Ti": 0.04}, "lowest_empty_state_shares": {"O": 0.52, "Si": 0.48, "Hf": 0.0, "Dy": 0.0, "Ti": 0.0}, "threshold_shift_V": -0.658, "largest_force_left_eV_per_angstrom": 0.039, "dopants": {"Dy": {"effective_coordination_number": 4.67, "oxygen_bond_angstrom": 2.222, "share_of_its_oxygens_on_Si": 0.72, "share_of_its_oxygens_on_Hf": 0.22}, "Ti": {"effective_coordination_number": 4.44, "oxygen_bond_angstrom": 1.883, "share_of_its_oxygens_on_Si": 0.16, "share_of_its_oxygens_on_Hf": 0.68}}, "Si_O_Si_bridges": 41, "oxygens_on_one_Si": 13, "O_O_bonds": 0}, "structure_from_the_learned_potentials": {"cell_angstrom": [10.5, 10.5, 29.0], "elements": "O Si O O O Si Si Si Si O O Si O O Si O O Si O O O Si O O O O O Si Si Si O O O O O Si O Si O Si O O O Si Si O O O Si Si O O Si O Si O O O O O O Si O O Si O O O O O O Si Hf O O Hf O Hf O Hf O O Hf O Hf O O O O O Hf Hf Hf O O Hf O O O Hf O Hf O Hf O O O O Hf Hf Hf Hf O Hf O O O Hf O O O O O Hf O Hf O O O O Hf O O O O Hf O O O O O Hf O O Dy O Dy O O Dy O O O O Ti Dy O Ti O Ti O O O Ti O O", "tags": "0001011010000111101011011110001101000101110000011001111010000110010101112222112111222211111122212211222211112211122221122121221111122111212222111111111111111111111111", "positions_angstrom": [[9.705, 2.914, 5.253], [5.353, 4.503, 6.664], [2.316, 9.972, 5.778], [6.69, 2.855, 9.887], [0.91, 6.389, 7.594], [3.096, 5.104, 14.97], [5.438, 8.827, 10.92], [0.956, 6.766, 5.995], [2.608, 7.558, 11.253], [6.154, 0.969, 7.86], [7.594, 1.298, 5.692], [10.492, 2.656, 8.404], [0.578, 3.699, 7.308], [8.976, 6.908, 10.53], [5.181, 3.394, 9.516], [1.63, 7.352, 9.954], [2.08, 10.21, 10.236], [9.18, 1.547, 6.03], [5.405, 10.205, 10.081], [6.654, 5.392, 6.285], [2.325, 3.396, 11.841], [2.166, 10.29, 11.89], [1.204, 1.643, 8.782], [0.786, 0.596, 12.373], [0.946, 6.013, 18.19], [5.997, 8.909, 12.381], [6.413, 2.345, 12.584], [7.882, 5.614, 7.29], [3.874, 9.891, 6.315], [2.011, 6.292, 8.78], [10.24, 5.079, 12.202], [6.494, 7.91, 9.971], [5.508, 2.968, 6.147], [2.824, 6.051, 11.829], [10.183, 0.298, 5.68], [0.75, 9.684, 6.244], [4.953, 0.424, 5.612], [7.835, 7.297, 9.531], [9.308, 1.839, 7.629], [2.926, 4.638, 11.026], [9.994, 0.143, 10.157], [4.499, 4.171, 10.784], [0.666, 5.363, 5.172], [6.073, 1.426, 6.294], [3.725, 6.947, 6.477], [9.153, 5.271, 6.446], [5.13, 4.514, 8.285], [2.24, 4.863, 9.531], [7.686, 1.906, 13.379], [10.303, 4.247, 5.987], [4.221, 5.457, 6.02], [9.603, 3.229, 9.689], [0.879, 0.104, 9.244], [9.022, 9.513, 12.362], [8.045, 3.742, 9.873], [3.804, 10.355, 7.879], [9.042, 1.723, 12.358], [2.442, 7.147, 5.541], [4.506, 8.368, 6.24], [0.769, 9.697, 7.877], [0.193, 8.203, 5.778], [8.889, 5.818, 11.881], [4.058, 8.047, 10.733], [7.91, 7.113, 7.941], [4.909, 0.551, 8.829], [2.036, 8.677, 12.273], [7.689, 4.542, 8.512], [4.34, 2.023, 9.294], [3.37, 6.848, 8.073], [6.095, 0.487, 16.597], [7.905, 4.711, 11.156], [9.764, 0.279, 11.804], [0.927, 6.493, 23.39], [0.919, 2.491, 21.822], [0.927, 5.016, 22.006], [4.425, 1.239, 23.402], [7.976, 8.772, 18.23], [2.602, 4.86, 18.493], [2.677, 5.342, 23.822], [0.847, 2.222, 19.676], [2.9, 0.195, 16.735], [7.888, 5.96, 18.179], [6.175, 3.902, 22.296], [6.177, 0.091, 23.828], [0.924, 1.236, 23.402], [7.923, 10.269, 22.008], [6.134, 8.796, 20.182], [6.161, 3.541, 20.136], [2.708, 6.349, 19.935], [2.773, 8.857, 19.981], [6.234, 4.737, 18.468], [4.426, 1.925, 19.795], [7.926, 6.492, 23.393], [4.422, 7.74, 21.814], [0.925, 10.271, 22.0], [7.939, 1.304, 16.172], [2.674, 2.533, 23.776], [7.92, 2.492, 21.816], [2.53, 1.077, 19.92], [9.702, 10.1, 18.382], [6.178, 7.782, 23.77], [7.925, 1.24, 23.4], [4.426, 10.267, 22.013], [2.675, 3.9, 22.3], [9.645, 3.653, 20.108], [0.842, 0.849, 18.172], [2.657, 3.596, 20.072], [7.937, 0.814, 18.217], [6.175, 9.154, 22.298], [9.674, 9.157, 22.286], [6.285, 9.992, 18.492], [9.642, 4.932, 18.452], [6.055, 5.124, 16.411], [4.426, 6.487, 23.397], [2.669, 7.785, 23.767], [9.668, 2.536, 23.778], [7.921, 7.742, 21.807], [0.977, 7.52, 19.669], [9.288, 10.478, 16.339], [9.676, 5.347, 23.82], [4.425, 5.016, 22.007], [2.718, 4.37, 16.45], [9.676, 7.787, 23.757], [4.476, 7.406, 19.664], [4.422, 2.488, 21.817], [2.674, 9.153, 22.292], [8.189, 6.49, 13.172], [3.708, 6.572, 15.433], [9.689, 6.373, 19.91], [6.176, 6.256, 19.932], [7.933, 7.425, 19.709], [9.677, 0.092, 23.818], [6.176, 5.34, 23.821], [7.899, 3.389, 18.029], [4.366, 0.209, 18.63], [7.922, 2.204, 19.733], [2.671, 0.09, 23.821], [9.671, 4.921, 16.288], [7.925, 5.019, 22.005], [0.928, 7.741, 21.804], [6.172, 2.533, 23.771], [9.674, 3.904, 22.301], [6.259, 0.997, 19.995], [0.377, 2.609, 15.068], [7.797, 5.282, 15.163], [4.416, 5.79, 18.182], [7.545, 8.784, 13.756], [8.036, 2.95, 14.641], [7.537, 0.525, 14.264], [0.511, 3.249, 12.973], [4.082, 4.41, 13.956], [4.568, 2.847, 18.004], [3.411, 0.569, 12.422], [4.341, 1.925, 15.076], [4.353, 1.33, 16.668], [4.322, 2.475, 12.991], [0.802, 3.522, 18.016], [5.237, 6.856, 16.381], [9.71, 8.873, 20.147], [0.784, 3.987, 16.011], [0.944, 8.882, 18.174], [5.13, 8.196, 17.796], [6.65, 7.387, 15.35], [2.375, 10.252, 18.435], [1.508, 4.915, 14.465], [9.651, 1.087, 19.95]]}, "structure_after_r2SCAN": {"cell_angstrom": [10.5, 10.5, 29.0], "elements": "O Si O O O Si Si Si Si O O Si O O Si O O Si O O O Si O O O O O Si Si Si O O O O O Si O Si O Si O O O Si Si O O O Si Si O O Si O Si O O O O O O Si O O Si O O O O O O Si Hf O O Hf O Hf O Hf O O Hf O Hf O O O O O Hf Hf Hf O O Hf O O O Hf O Hf O Hf O O O O Hf Hf Hf Hf O Hf O O O Hf O O O O O Hf O Hf O O O O Hf O O O O Hf O O O O O Hf O O Dy O Dy O O Dy O O O O Ti Dy O Ti O Ti O O O Ti O O", "tags": "0001011010000111101011011110001101000101110000011001111010000110010101112222112111222211111122212211222211112211122221122121221111122111212222111111111111111111111111", "positions_angstrom": [[9.705, 2.914, 5.253], [5.353, 4.503, 6.664], [2.316, 9.972, 5.778], [6.698, 2.82, 9.821], [0.91, 6.389, 7.594], [3.188, 4.854, 14.767], [5.459, 8.822, 10.94], [0.956, 6.766, 5.995], [2.648, 7.482, 11.259], [6.154, 0.969, 7.86], [7.594, 1.298, 5.692], [10.492, 2.656, 8.404], [0.578, 3.699, 7.308], [9.008, 6.817, 10.488], [5.197, 3.382, 9.492], [1.654, 7.33, 9.966], [2.098, 10.152, 10.204], [9.18, 1.547, 6.03], [5.387, 10.196, 10.081], [6.654, 5.392, 6.285], [2.357, 3.265, 11.694], [2.181, 10.182, 11.86], [1.204, 1.643, 8.782], [0.803, 0.49, 12.313], [1.126, 5.648, 17.936], [6.035, 8.904, 12.394], [6.49, 2.176, 12.405], [7.882, 5.614, 7.29], [3.874, 9.891, 6.315], [2.011, 6.292, 8.78], [10.283, 4.94, 12.096], [6.561, 7.953, 10.0], [5.508, 2.968, 6.147], [2.841, 5.968, 11.813], [10.183, 0.298, 5.68], [0.75, 9.684, 6.244], [4.953, 0.424, 5.612], [7.874, 7.311, 9.532], [9.308, 1.839, 7.629], [2.949, 4.571, 10.985], [10.003, 0.087, 10.094], [4.538, 4.157, 10.758], [0.666, 5.363, 5.172], [6.073, 1.426, 6.294], [3.725, 6.947, 6.477], [9.153, 5.271, 6.446], [5.13, 4.514, 8.285], [2.26, 4.848, 9.496], [7.744, 1.802, 13.256], [10.303, 4.247, 5.987], [4.221, 5.457, 6.02], [9.607, 3.22, 9.682], [0.903, 0.092, 9.232], [9.071, 9.364, 12.26], [8.041, 3.717, 9.859], [3.804, 10.355, 7.879], [9.085, 1.608, 12.226], [2.442, 7.147, 5.541], [4.506, 8.368, 6.24], [0.769, 9.697, 7.877], [0.193, 8.203, 5.778], [8.948, 5.73, 11.834], [4.105, 7.988, 10.762], [7.91, 7.113, 7.941], [4.909, 0.551, 8.829], [2.043, 8.588, 12.264], [7.689, 4.542, 8.512], [4.333, 2.019, 9.289], [3.37, 6.848, 8.073], [6.272, 0.176, 16.38], [7.893, 4.658, 11.157], [9.786, 0.157, 11.735], [1.11, 6.083, 23.115], [1.101, 2.08, 21.547], [1.11, 4.606, 21.731], [4.608, 0.829, 23.127], [8.139, 8.36, 17.94], [2.772, 4.482, 18.263], [2.859, 4.932, 23.547], [1.02, 1.81, 19.412], [3.084, -0.119, 16.445], [8.069, 5.521, 17.864], [6.357, 3.492, 22.021], [6.36, -0.32, 23.554], [1.106, 0.825, 23.127], [8.106, 9.859, 21.733], [6.32, 8.387, 19.911], [6.366, 3.154, 19.854], [2.869, 5.948, 19.702], [2.952, 8.462, 19.7], [6.368, 4.335, 18.172], [4.589, 1.536, 19.534], [8.108, 6.081, 23.118], [4.604, 7.329, 21.54], [1.108, 9.861, 21.726], [8.097, 1.119, 16.05], [2.856, 2.122, 23.501], [8.103, 2.082, 21.541], [2.692, 0.664, 19.652], [9.876, 9.722, 18.1], [6.36, 7.372, 23.495], [8.107, 0.83, 23.125], [4.609, 9.857, 21.738], [2.858, 3.49, 22.025], [9.788, 3.247, 19.817], [1.016, 0.477, 17.882], [2.857, 3.18, 19.806], [8.091, 0.38, 18.02], [6.357, 8.744, 22.023], [9.857, 8.746, 22.011], [6.438, 9.605, 18.244], [9.846, 4.561, 18.21], [6.154, 4.829, 16.139], [4.608, 6.076, 23.122], [2.851, 7.374, 23.492], [9.85, 2.126, 23.503], [8.103, 7.332, 21.532], [1.152, 7.154, 19.394], [9.422, 10.239, 16.097], [9.859, 4.937, 23.545], [4.607, 4.605, 21.732], [2.888, 4.04, 16.209], [9.858, 7.377, 23.482], [4.635, 7.01, 19.42], [4.604, 2.078, 21.542], [2.856, 8.743, 22.017], [8.315, 6.422, 13.139], [3.743, 6.327, 15.249], [9.858, 5.984, 19.643], [6.356, 5.85, 19.626], [8.098, 7.024, 19.424], [9.859, -0.318, 23.543], [6.358, 4.93, 23.546], [8.015, 2.892, 17.648], [4.53, -0.157, 18.363], [8.08, 1.798, 19.473], [2.853, -0.32, 23.546], [9.875, 4.585, 16.084], [8.107, 4.609, 21.73], [1.11, 7.331, 21.529], [6.355, 2.123, 23.496], [9.856, 3.494, 22.026], [6.412, 0.601, 19.756], [0.478, 2.293, 14.843], [7.987, 5.125, 15.073], [4.567, 5.419, 17.94], [7.621, 8.68, 13.727], [8.131, 2.857, 14.472], [7.642, 0.424, 14.127], [0.532, 3.06, 12.793], [4.18, 4.228, 13.724], [4.771, 2.503, 17.755], [3.456, 0.414, 12.366], [4.56, 1.721, 14.865], [4.546, 1.006, 16.408], [4.416, 2.31, 12.796], [0.994, 3.152, 17.78], [5.316, 6.544, 16.165], [9.889, 8.474, 19.856], [0.951, 3.636, 15.804], [1.131, 8.506, 17.884], [5.232, 7.85, 17.574], [6.725, 7.164, 15.21], [2.554, 9.88, 18.138], [1.606, 4.625, 14.272], [9.833, 0.685, 19.683]]}, "notes_on_the_results": {"known_limit": "Where our DFT code holds a lanthanide's 4f shell in the core, it uses pslibrary's PAW files with an added f projector. That projector was set by agreement with VASP, so a repeat in VASP isn't wholly independent. "}, "run_times": ["melt and quench of 2 cells with the learned potential PET-MAD, 64 runs (166 atoms): 2,446 to 5,198 s each on 4 vCPUs (AMD EPYC, Intel Xeon).", "r²SCAN relaxation in our DFT code, 127 runs (166 atoms): 114 to 1,018 s each on 16 vCPUs (AMD EPYC, Intel Xeon).", "HSE06 single point in our DFT code, 4 runs (166 atoms): 541 to 1,932 s each on 16 vCPUs (AMD EPYC, Intel Xeon)."]}